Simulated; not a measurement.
{"formula": "Na3ScTi2Se6", "space_group": "C2/m", "property": "magnetic ordering temperature, exchange couplings and magnons", "method": {"name": "r²SCAN fit to collinear orders' energies, with a classical Monte Carlo", "program": "The DFT code and UppASD 6.0.2", "known_error": "On insulators in our tests, it came within a quarter of the measured ordering temperature for 8 of 17, and was mostly too high."}, "notes": ["These values belong to the calculated collinear order, which may well not be the real one, and another order would have others.", "The couplings are from the energies of collinear orders, with the relaxed crystal held. 16 runs were made, in cells of up to 24 atoms. The k-meshes have 40 to 80 points.", "The Curie–Weiss temperature is much rougher than an ordering temperature, and can have the wrong sign where couplings compete.", "With the same couplings, quantum spins S would have mean-field and Curie–Weiss temperatures (S + 1)/S times as large as these classical ones.", "The remaining notes are on the crystal's structure and ground state.", "r²SCAN can choose the wrong magnetic order, or give one to a crystal that really has none."], "caution": "Some of these results are doubtful; see the notes after them.", "values": {"neel_temperature_K": null}, "structure": {"cell": {"a": 6.654, "b": 11.537, "c": 7.243, "beta": 108.14}, "sites": [["Na", "2a", 0, 0, 0], ["Na", "4g", 0, 0.3351, 0], ["Sc", "2d", 0, 0.5, 0.5], ["Ti", "4h", 0, 0.1697, 0.5], ["Se", "4i", 0.2297, 0, 0.7134], ["Se", "8j", 0.2403, 0.3301, 0.7167]], "relaxed_in": "r²SCAN", "starting_structure": "a calculated one from the Alexandria database"}, "ground_state": {"method": "r²SCAN", "program": "dft", "energy_above_hull_meV_per_atom": 10, "magnetic_order": "antiferromagnetic"}, "notes_on_the_results": {"notes": ["The fit is too poor for any of the figures below to be given as a value. Such a misfit comes from couplings of more than two spins, from orbitals that are filled differently in different orders, or from longer couplings than could be fitted.", "They are fitted to E = −Σ J e·e over pairs of unit vectors, so a positive J favours parallel spins. There are 7 couplings, out to 7.6 Å, which take in those of longer bonds. Of the couplings, 3 are too small to tell from none, and taken as none. The fit misses the energies by 5.4 meV per spin, where those energies span 31 meV per spin. The spins are Ti 1.0 μB, by the orders' net moments.", "The chief couplings in meV, each with the first atom's number of such neighbours and how their spins lie: Ti–Ti +7.4 (2 at 3.81 Å, parallel), +8.0 (1 at 3.92 Å, opposed), −2.6 (4 at 6.66 Å, opposed), −13.8 (1 at 7.62 Å, opposed).", "All of one atom's couplings add up to: Ti +30.9 meV. In such a sum each counts as positive where it favours this order. In the model, parallel spins lie 16 meV per spin above this order, with the structure held.", "Cooled in UppASD, the model ends in a spiral or canted state, 0.41 meV per spin below this order. That gain is 2.6% of the cooled state's energy. In that state the Ti–Ti pairs at 3.81 Å that are parallel in this order have a mean cosine of +0.81, and the Ti–Ti pairs at 3.92 Å that are opposed in this order have a mean cosine of −0.24. The gain is under twice what the fit misses its own energies by, so it doesn't show which state is really lower.", "In a classical Monte Carlo (UppASD) the cooled state orders at 30 K, against 122 K in mean field. That state isn't the collinear order that was calculated. In one direction its order has next to no stiffness, since its layers or chains are hardly coupled or since couplings cancel, and a lone layer or chain of such spins never quite orders. So the Monte Carlo's figure is only an estimate: the temperature at which the order spreads across the finite sample that was simulated, or across one of its layers. Whether and where the real crystal orders would depend on its anisotropy and on quantum fluctuations, which are left out. The Curie–Weiss temperature is −5.1 K for these classical spins.", "The remaining notes are on the crystal's structure and ground state.", "Without a U, the gap in r²SCAN of a compound with moments on an open d shell can be several times too narrow."]}, "run_times": {"this_property": ["r²SCAN single point, 14 runs (24 atoms, spin-polarised): from 14 s (40 k-points) to 3.5 min (48 k-points) on 16 vCPUs (Intel Xeon), summing to 14 min.", "r²SCAN single point, 2 runs (12 atoms, 80 k-points, spin-polarised): 41 to 62 s each on 4 vCPUs (Intel Xeon).", "UppASD, classical Heisenberg Monte Carlo temperature scan with the model's ground state (4 spins and 16 couplings per cell, supercells of some thousands of spins): 75 s on 16 vCPUs (Intel Xeon).", "Together these used 4.2 vCPU-hours."]}}